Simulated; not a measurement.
{"fragment": "NH2NH", "formula": "H3N2", "covered_by": "tmm*, 3 in the cell, or 2.9 a nm²", "abbreviations": {"tmm": "trimethylenemethane, C4H6"}, "face": "Ru(0001)", "about": "Part of a network of reactions for the thermal atomic layer deposition of Ru on itself. The slab was cut from the crystal at rev-vdW-DF2's lattice (a = 2.711, c = 4.276 Å), and is 6.4 Å thick, with its lowest 50% of atoms held. In rev-vdW-DF2's tests of this slab with Cl, CO and an adatom, a finer k-mesh than the energies' moved an energy of adsorption by up to 0.01 eV (0.5%), a wider cell (where the site was the same) by 0.01 eV (0.6%), and more held layers by 0.07 eV (3.3%), where the percentages are of those energies' mean size.", "method": "Plane-wave PAW DFT in our DFT code. rev-vdW-DF2 made the structures and vibrations, from starts that learned potentials proposed, and r²SCAN+rVV10, optB88-vdW and RPBE are single points on those structures. optB88-vdW is close kin to rev-vdW-DF2, so their agreement shows little. RPBE has no dispersion, so it binds large fragments too weakly, to the slab and to each other. A star marks what is adsorbed. Energies are electronic, with no zero-point energy unless they say so. PET-MAD ran with D3 dispersion. The slab is Ru64, with its lowest 32 atoms held, in a cell of 1.02 nm² by 22.5 Å, with a dipole correction. Its k-mesh is 2×2 shifted for structures and 3×3 shifted for energies, which are extrapolated from a Gaussian smearing of 0.2 eV. Each energy had a search for lower electronic states. rev-vdW-DF2's also tested for a magnet, and the other methods have spin only where it found one. In a bond or a structure the slab's atoms are marked (s) and the layer's (l), and z is from the slab's highest atom under the layer alone. Atoms count as bonded within 1.22 times the sum of their covalent radii plus 0.1 Å, and hollows of different stacking aren't told apart. Wavenumbers are with the slab held still, so by the reduced mass the stretch of a bond to one of its atoms is too low, by up to about half where that atom is much the lighter. The layer is held still too, so the stretch of a heavy atom's bond to one of its light atoms can be several times too low. The layer's copies are spectators, and whatever the equation names is added to them. Every structure has that same count, which stay whole on the slab but are arranged anew, and its energy is taken against the layer alone, as its own search arranged it, which needn't be the lowest way. What is added can squeeze the spectators into the rest of a small cell, which can cost more than on a wide face at this coverage. Only a metal atom that is added, bare or in a complex, may bond to spectators, and not if one of its ligands is their like. Any other bond to one counts as another species, and so as another step. Whether such a layer would form, or last at a process's temperature, isn't tested here.", "the_layer_alone_in_rev-vdW-DF2": {"copies_by_their_bonds": {"C to 1 Ru (×3)": 2, "C to 1 Ru (×4)": 1}}, "known_errors": ["Against 9 binding energies of H, O and small molecules on Ru, Rh and Ir, derived from measurements, the mean absolute error was 0.33 eV (29% of the mean size) in rev-vdW-DF2, 0.49 (43%) in r²SCAN+rVV10, 0.33 (29%) in optB88-vdW and 0.29 (25%) in RPBE. In rev-vdW-DF2, all of them were too strong. RPBE's error is mostly that of NH₃ and two alkanes, which it binds too weakly or not at all. In rev-vdW-DF2, 7 differences between them of over 0.2 eV (0.61 on average) were 25% off, and 100% had the right sign. So rev-vdW-DF2 missed our pass mark (0.2 eV and 25%, with differences under 50% off and 85% right in sign). Trends between faces are barely tested. No measured case had a halogen, a precursor or a large ligand, or was on Mo or a compound.", "That check is of clean faces. Among spectators only two values were checked, water's binding among O on Ru and CO's barrier to burning among O on Rh (with 0.44 of a layer, against the measured 0.5), and the mean absolute error was 0.18 eV (20% of the mean size) in rev-vdW-DF2, 0.33 (37%) in r²SCAN+rVV10, 0.18 (21%) in optB88-vdW and 0.27 (30%) in RPBE. These are too few for a pass.", "A lower arrangement may exist. A fragment that is no step's reactant has seldom had such a start.", "Of 161 random states and tops on covered faces, a search twice as long from another seed found one lower by over 0.1 eV for 29 (18%), by 1.12 eV at most, and only a higher one for 25. It found one for 1 of the 2 that had none.", "In 14 random cases with no spin in the narrower cells, VASP's r²SCAN+rVV10 gave the saddles' heights over their two ends within 0.008 eV of this program's on average (1.0% of their mean size), and 0.04 eV at worst."], "search": "The learned potential PET-MAD relaxed 72 starts, and then 32 changes to the lowest. Some were set aside, as it bonded to a spectator (5 starts); a spectator broke up (3 starts). Another learned potential relaxed the lowest again. DFT relaxed 4 of the proposed structures.", "reaction": "2 NH3(g) → NH2NH* + 1.5 H2(g)", "its_energy_eV": {"covered": {"rev-vdW-DF2": 1.04, "r²SCAN+rVV10": 1.03, "optB88-vdW": 1.08, "RPBE": 2.52, "range": "1.49 eV, 105% of their mean size (0.05 eV without RPBE)", "signs": "agree"}, "clean": {"rev-vdW-DF2": 0.04, "r²SCAN+rVV10": 0.05, "optB88-vdW": 0.08, "RPBE": 1.09}}, "rise_from_the_clean_face_eV": {"rev-vdW-DF2": 1.0, "r²SCAN+rVV10": 0.98, "optB88-vdW": 1.0, "RPBE": 1.43, "range": "0.45 eV, 41% of their mean size (0.02 eV without RPBE)", "signs": "agree"}, "in_rev-vdW-DF2": {"bonded": "N to 2 Ru; N to 1 Ru", "bonded_on_the_clean_face": "N to 2 Ru; N to 1 Ru", "bonds_to_the_slab_Å": {"N1–Ru(s)": [2.14, 2.16], "N3–Ru(s)": [2.19]}, "own_bonds_Å": {"N1–H2": 1.03, "N1–N3": 1.45, "N3–H4": 1.03, "N3–H5": 1.03}, "bader_charge_e": -0.33, "bader_charges_e": {"N1": -0.71, "H2": 0.33, "N3": -0.67, "H4": 0.35, "H5": 0.36}, "work_function_eV": {"the_layer_alone": 4.04, "with_it": 3.68}, "wavenumbers_cm-1": "228 258 342 364 459 575 671 899 1035 1190 1299 1545 3234 3246 3313", "to_the_nearest_spectators_Å": ["H5–H(l) 1.56", "H4–H(l) 1.94", "H2–H(l) 2.01"], "structure_Å": "N1 0.00 0.00 1.63; H2 -0.51 0.32 2.48; N3 1.31 -0.49 1.98; H4 1.89 0.27 2.35; H5 1.29 -1.26 2.67; Ru(s) -0.86 -1.06 -0.03; Ru(s) 0.43 1.19 -0.09; Ru(s) 1.84 -1.09 -0.06; H(l) 0.45 -2.58 2.63; H(l) 3.79 -0.12 2.48; H(l) -1.39 2.12 2.42"}, "run_times": ["a search for a fragment's layers with the learned potential PET-MAD (124 atoms): 1,843 s on 16 vCPUs (AMD EPYC).", "anneals by molecular dynamics, and relaxations with a learned potential, and not DFT (94 atoms): 102 s on one shared H100.", "relaxations with a learned potential, and not DFT, 2 runs (94 to 99 atoms): 1 s each on one shared H100.", "rev-vdW-DF2 relaxation of a slab in our DFT code, 8 runs (94 to 99 atoms): 94 to 155 s each on 16 vCPUs (AMD EPYC, Intel Xeon).", "rev-vdW-DF2 single point on a slab in our DFT code, with a search for lower electronic states, 4 runs (94 to 99 atoms): 39 to 535 s each on 16 vCPUs (AMD EPYC, Intel Xeon).", "a search for a fragment's poses with the learned potential PET-MAD (69 atoms): 149 s on 16 vCPUs (AMD EPYC).", "a search for a fragment's poses among spectators with the learned potential PET-MAD (99 atoms): 586 s on 16 vCPUs (Intel Xeon).", "r²SCAN+rVV10 single point on a slab in our DFT code, with a search for lower electronic states, 2 runs (94 to 99 atoms): 360 to 462 s each on 16 vCPUs (Intel Xeon).", "optB88-vdW single point on a slab in our DFT code, with a search for lower electronic states, 2 runs (94 to 99 atoms): 66 to 93 s each on 16 vCPUs (Intel Xeon).", "RPBE single point on a slab in our DFT code, with a search for lower electronic states, 2 runs (94 to 99 atoms): 52 to 76 s each on 16 vCPUs (Intel Xeon).", "rev-vdW-DF2 force constants of an adsorbate by finite differences in our DFT code (99 atoms): 395 s on 16 vCPUs (AMD EPYC)."]}